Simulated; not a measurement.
{"formula": "Ba6GaBr5", "space_group": "C2/m", "property": "Bader charges", "method": {"name": "r²SCAN+rVV10, with Bader's analysis of the density", "program": "our DFT code", "known_error": "In our tests on over 100 crystals, our DFT code's and VASP's mean charges of an element differed by 0.01 e in the median, and by about 0.3 e at most, in perchlorates, where our DFT code's match a calculation with all the electrons."}, "notes": ["A Bader charge is not an oxidation state: in a salt it's usually smaller, and in an alloy it also counts how the atoms share the space.", "Our own script averages the atoms' charges, and gives any maximum of the density on a bond between two like atoms of a non-metal or metalloid to those atoms.", "Electrons between the atoms, as in an electride, count as an atom's unless the density has a maximum there."], "values": {"mean_charges_e": {"Ba": 1.19, "Ga": -2.26, "Br": -0.98}, "mean_basin_volumes_Å3": {"Ba": 32.0, "Ga": 52.8, "Br": 40.4}}, "structure": {"cell": {"a": 8.219, "b": 14.123, "c": 8.149, "beta": 109.21}, "sites": [["Ba", "4i", 0.2392, 0, 0.7554], ["Ba", "8j", 0.2406, 0.1609, 0.2405], ["Ga", "2a", 0, 0, 0], ["Br", "2d", 0, 0.5, 0.5], ["Br", "4g", 0, 0.3349, 0], ["Br", "4h", 0, 0.1707, 0.5]], "relaxed_in": "r²SCAN+rVV10", "starting_structure": "a calculated one from the Alexandria database"}, "ground_state": {"method": "r²SCAN+rVV10", "program": "our DFT code", "energy_above_hull_meV_per_atom": 6, "magnetic_order": "none"}, "run_times": {"this_property": ["Our DFT code, r²SCAN+rVV10 single point with Bader charges (12 atoms, 6×6×6 k-mesh): 29 s on 16 vCPUs (Intel Xeon)."]}}